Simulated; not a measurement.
{"step": "CH2C(C)CH2* → CH2C(C)CH* + H*", "face": "RuAl(110)", "about": "Part of a network of reactions for the thermal atomic layer deposition of RuAl on itself. The slab was cut from the crystal at rev-vdW-DF2's lattice (a = 2.993 Å), and is 6.3 Å thick, with its lowest 50% of atoms held and Al and Ru outermost. In rev-vdW-DF2 its surface energy is 42% above that of the lowest face that was tried, (100), at chemical potentials midway between those of the film's equilibria with its two neighbouring solids. In rev-vdW-DF2's tests of this slab with Cl, CO and an adatom, a finer k-mesh than the energies' moved an energy of adsorption by up to 0.007 eV (0.4%), a wider cell (where the site was the same) by 0.01 eV (0.6%), and more held layers by 0.05 eV (2.7%), where the percentages are of those energies' mean size. The clean slab has no moment in rev-vdW-DF2, but r²SCAN+rVV10 has a magnetic state that is 1 meV an atom lower, which isn't used.", "method": "Plane-wave PAW DFT in our DFT code. rev-vdW-DF2 made the structures and vibrations, from starts that learned potentials proposed, and r²SCAN+rVV10, optB88-vdW and RPBE are single points on those structures. optB88-vdW is close kin to rev-vdW-DF2, so their agreement shows little, and RPBE has no dispersion, so it binds large fragments too weakly. A star marks what is adsorbed. Each fragment is alone in its cell on a clean face, where a film that grows is crowded and rough. Energies are electronic, with no zero-point energy unless they say so. The slab is Al32Ru32, with its lowest 32 atoms held, in a cell of 1.01 nm² by 22.5 Å, with a dipole correction. Its k-mesh is 2×2 shifted for structures and 3×3 for energies, which are extrapolated from a Gaussian smearing of 0.2 eV. Each energy had a search for lower electronic states. rev-vdW-DF2's also tested for a magnet, and the other methods have spin only where it found one. Wavenumbers are with the slab held still, so by the reduced mass the stretch of a bond to one of its atoms is too low, by up to about half where that atom is much the lighter. Reactants and products are each at their lowest found, and apart, from runs that aren't among those timed here. Atoms count as bonded within 1.22 times the sum of their covalent radii plus 0.1 Å, and hollows of different stacking aren't told apart.", "search": "The learned potential PET-MAD began 18 scans and 40 guesses with the bonds half made, and refined the lowest, which it also tried at 24 other places. Another learned potential climbed from 32 copies of the lowest tops. DFT tried 3 of the lowest paths, and a lower one may exist. Moves between sites and conformers are taken to be faster than the step. One calculator jumped between all these structures, which is the likely cause of any warning on its trajectory's energy.", "known_errors": ["Against 15 barriers of small molecules on Ru, Rh, Ir and NiAl, derived from measurements (three are those of functionals that match molecular beams, one of them RPBE), the mean absolute error was 0.41 eV (46% of the mean size) in rev-vdW-DF2, 0.50 (55%) in r²SCAN+rVV10, 0.35 (39%) in optB88-vdW and 0.16 (18%) in RPBE. On average rev-vdW-DF2 put the 7 from the gas 0.56 eV (77%) too low, the 5 splittings on the surface 0.29 eV (31%) too low and the 3 recombinations 0.28 eV (22%) too high. In rev-vdW-DF2, 29 differences between them of over 0.2 eV (0.87 on average) were 58% off, and 86% had the right sign. So rev-vdW-DF2 missed our pass mark (0.2 eV and 25%, with differences under 50% off and 85% right in sign). RPBE met it. Trends between faces are barely tested. No measured case had a halogen, a precursor or a large ligand, or was on Mo or a silicide.", "A random 162 steps were searched again on PET-MAD alone, about three times as hard and from another seed. In rev-vdW-DF2 its top was over 0.1 eV lower (about 14% of a typical barrier) in 24, and that much higher in 11. Only 10 of the lower ones were converged saddles that lead to the products, and those were at most 0.5 eV lower.", "As a test of the program alone, VASP made r²SCAN+rVV10 single points on the same structures for 1099 steps of smaller fragments without spin. Its barriers differed from our DFT code's by a mean 0.004 eV (0.6% of their mean size), and by at most 0.03."], "outcome": "The top is a saddle that was converged on DFT's forces, with a negative curvature along its mode. DFT relaxations from its two sides gave the structures before and after it. Those could stop at 0.05 eV/Å, so either may be a shelf and no true minimum.", "top_above_the_reactants_eV": {"rev-vdW-DF2": 0.67, "r²SCAN+rVV10": 0.65, "optB88-vdW": 0.74, "RPBE": 0.75, "range": "0.10 eV, 14% of their mean size (0.09 eV without RPBE)"}, "reaction_energy_eV": {"rev-vdW-DF2": -0.04, "r²SCAN+rVV10": -0.18, "optB88-vdW": 0.03, "RPBE": 0.02, "range": "0.21 eV, of values near zero (0.21 eV without RPBE)", "signs": "too near zero to tell"}, "rates": {"about": "By transition-state theory, at kT/h over the highest in free energy of the top and the two sides, with no tunnelling, diffusion or count of equivalent paths. Where two fragments meet, a constant is per site, and is to be multiplied by both coverages. The adsorbate's atoms vibrate harmonically on a rigid slab, with imaginary modes and those under 50 cm⁻¹ raised to that, which understates the entropy of what is loosely bound.", "°C": [200, 300, 400], "forward": {"rev-vdW-DF2_zero_point_change_to_the_top_eV": -0.16, "rev-vdW-DF2_prefactor_over_the_top_at_300_°C_per_s": "5.4e+12", "log10_rate_constant_per_s": {"rev-vdW-DF2": [7.3, 8.3, 9.0], "r²SCAN+rVV10": [7.5, 8.4, 9.1], "optB88-vdW": [6.4, 7.6, 8.4], "RPBE": [6.4, 7.5, 8.4], "range": [1.1, 0.9, 0.7], "range_without_RPBE": [1.1, 0.8, 0.7]}}, "backward": {"rev-vdW-DF2_zero_point_change_to_the_top_eV": -0.03, "rev-vdW-DF2_prefactor_over_the_top_at_300_°C_per_s": "1.1e+13", "log10_rate_constant_per_s": {"rev-vdW-DF2": [5.7, 7.1, 8.0], "r²SCAN+rVV10": [4.4, 6.0, 7.1], "optB88-vdW": [5.7, 7.0, 8.0], "RPBE": [5.5, 6.9, 7.8], "range": [1.3, 1.1, 0.9], "range_without_RPBE": [1.3, 1.1, 0.9]}}}, "in_rev-vdW-DF2": {"apart": {"CH2C(C)CH2*": "C to 1 Al and 2 Ru; C to 1 Al and 1 Ru (×2); C to 1 Ru", "CH2C(C)CH*": "C to 2 Al and 1 Ru; C to 1 Ru (×2); C to 1 Al and 2 Ru", "H*": "H to 2 Ru"}, "along_the_path": {"before": {"eV_against_the_top_on_the_structures_mesh": -0.66, "parting_C3–H5_Å": 1.1, "bonded": "C to 1 Al and 2 Ru; C to 1 Al and 1 Ru (×2); C to 1 Ru"}, "top": {"eV_against_the_top_on_the_structures_mesh": 0.0, "parting_C3–H5_Å": 1.6, "bonded": "C to 1 Al and 2 Ru (×2); C to 1 Al and 1 Ru; H to 1 Ru; C to 1 Ru"}, "after": {"eV_against_the_top_on_the_structures_mesh": -0.57, "parting_C3–H5_Å": 2.84, "bonded": "C to 1 Al and 2 Ru (×2); C to 1 Al and 1 Ru; H to 2 Ru; C to 1 Ru"}}, "at_the_top": {"bonds_to_the_slab_Å": {"C1–Ru(s)": [1.89, 2.08], "C1–Al(s)": [2.24], "C2–Al(s)": [2.29], "C2–Ru(s)": [2.31], "C3–Al(s)": [2.07], "C3–Ru(s)": [2.15, 2.5], "H5–Ru(s)": [1.66], "C6–Ru(s)": [2.3]}, "own_bonds_Å": {"C1–C2": 1.44, "C2–C3": 1.57, "C3–H4": 1.1, "C2–C6": 1.43, "C6–H7": 1.09, "C6–H8": 1.09}, "bader_charge_e": -1.41, "bader_charges_e": {"C1": -0.63, "C2": -0.14, "C3": -0.6, "H4": 0.07, "H5": -0.06, "C6": -0.15, "H7": 0.03, "H8": 0.07}, "work_function_eV": {"clean": 4.91, "with_it": 4.56}, "d_band_centre_of_the_bonded_atoms_when_clean_eV": -0.83, "largest_move_of_a_slab_atom_Å": 0.3, "wavenumbers_cm-1": "858i 165 206 284 297 393 417 455 521 558 567 676 701 812 879 999 1035 1164 1255 1418 1815 2992 3017 3107", "structure_Å": "C1 0.00 0.00 1.30; C2 -0.30 1.31 1.81; C3 -1.70 1.95 1.50; H4 -2.34 1.85 2.39; H5 -1.35 3.51 1.65; C6 0.84 2.00 2.31; H7 0.75 3.06 2.56; H8 1.57 1.45 2.90; Al(s) -1.17 1.05 -0.29; Ru(s) 1.38 1.14 0.24; Ru(s) -0.24 -1.39 0.04; Ru(s) -1.93 3.56 0.10; Ru(s) -3.61 1.15 0.10"}}, "run_times": ["a search for a fragment's poses with the learned potential PET-MAD (72 atoms): 290 s on 16 vCPUs (AMD EPYC).", "a search for a step's saddles with the learned potential PET-MAD (72 atoms): 669 s on 16 vCPUs (AMD EPYC).", "rev-vdW-DF2 search for a saddle and its ends in our DFT code, with the learned potential PET-MAD choosing the steps, 2 runs (72 atoms): 309 to 1,134 s each on 16 vCPUs (Intel Xeon).", "rev-vdW-DF2 relaxation of a slab in our DFT code (64 atoms): 22 s on 16 vCPUs (AMD EPYC).", "rev-vdW-DF2 single point on a slab in our DFT code, with a search for lower electronic states, 3 runs (64 to 72 atoms): 40 to 566 s each on 16 vCPUs (AMD EPYC, Intel Xeon).", "r²SCAN+rVV10 single point on a slab in our DFT code, with a search for lower electronic states, 2 runs (64 to 72 atoms): 60 to 70 s each on 16 vCPUs (AMD EPYC).", "optB88-vdW single point on a slab in our DFT code, with a search for lower electronic states, 2 runs (64 to 72 atoms): 33 to 61 s each on 16 vCPUs (AMD EPYC, Intel Xeon).", "RPBE single point on a slab in our DFT code, with a search for lower electronic states, 2 runs (64 to 72 atoms): 22 to 42 s each on 16 vCPUs (AMD EPYC, Intel Xeon).", "searches for saddles and their ends with a learned potential, and not DFT (72 atoms): 19 s on one shared H100.", "rev-vdW-DF2 force constants of an adsorbate by finite differences in our DFT code, 2 runs (72 atoms): 274 to 302 s each on 16 vCPUs (AMD EPYC, Intel Xeon)."]}